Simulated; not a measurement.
{"what": "Modifying a surface, as before an etch: N replaced by 3 F, on AlN(0001), with three F for every four top Al atoms", "coverage": "4 exchanges in the cell, which is 4.0 per nm², or 1/3 for each (1×1) cell of the unreconstructed face", "series": "The coverage changes, through 1, 2, 3, 4 and 6 in the cell.", "method": "Plane-wave PAW DFT in our DFT code, with a smooth cutoff centred on 570 eV, a Γ-centred 2×2 mesh, a dipole correction, and Gaussian smearing of 0.02 eV, extrapolated to zero. Slabs and gases were relaxed in r²SCAN+rVV10. RPBE, rev-vdW-DF2 and HSE06 are single points on the r²SCAN+rVV10 structures and lattice, and of those only rev-vdW-DF2 has dispersion. The cell keeps the untreated lattice, so a modified layer can be strained. Energies have no zero-point, thermal or spin–orbit terms, and none is a barrier. Each slab's energy had a search for lower electronic states, spin-polarised ones included (a lighter one in HSE06). Each gas is the lowest of a few shapes, in each functional's own lowest spin, which needn't be the measured ground state.", "starting_surface": "Al₄₈F₉H₉N₄₈, over 100.1 Å². The slab was cut from the bulk crystal, with 4 bilayers, and H on three in four of the back's N atoms, which fills its bands. The lowest 2 bilayers and those H are held. The top's arrangement is the lowest in DFT of several that annealing with the learned potential PET-MAD-S proposed. The slab is undoped, so the field of the crystal's spontaneous polarisation isn't screened by carriers. Its lowest empty level lies at its back, which narrows its gap and can take an adsorbate's electron. In the pattern that was calculated for this cell, two F in three lean into uneven bridges.", "search": "Basin hopping with short anneals, on the learned potentials PET-MAD-XS and PET-MAD-S (1.6), which have no spin, tried 10,406 structures, with the added atoms on the surface, in its bonds and beneath it. From the lowest, 200 more were tried on another learned potential. The lowest structures on like materials and at a neighbouring coverage (after a further search) were also tried here, first on a learned potential. The surface's own atoms could move, but none was added or lost beyond the exchange, which fixes only the net composition. A structure didn't count if a molecule had come off, if two like added atoms had bonded, if one lay among the held atoms, or if it stood over 6 Å above the starting top. DFT calculated 20 of them and relaxed 8, with PET-MAD-S choosing the optimiser's steps. The lowest in this cell needn't be the real surface's form, nor one that it can reach.", "known_errors": "This surface's values haven't been checked against measurements. On elemental metals, r²SCAN+rVV10 overbound 14 measured adatoms by a mean 12% of their bonds (0.41 eV), and RPBE erred by 5%. Against nine measured enthalpies of reactions among main-group gases, the bare electronic energies were off by a mean 2% (0.16 eV) in r²SCAN+rVV10, 8% in RPBE, 5% in rev-vdW-DF2 and 2% in HSE06. Against four of tungsten's fluorides, which also lack spin–orbit coupling, r²SCAN+rVV10 overbound by a mean 7% (0.9 eV). Removal energies haven't been checked against measurements, and aren't etch rates. They can jump by several eV between coverages, with how well the hole heals. Of about 1,600 whose remaining atoms another calculation also reached, a fifth were over 10% lower with the rest in its lowest known form. RPBE's removal energies can be far below the others'. In one test each on Si, TiN and HfO₂, relaxing the slabs in RPBE at its own volume raised them by 1, 5 and 19% (up to 0.65 eV), which closed under a fifth of that difference. A second search, twice as hard and from another seed, ended over 0.05 eV a cell above or below the first in 3 of 78 plain overlayers, and in 33 of 76 rebuilt layers. Those 33 differed by a median 3% of the mean reaction energy (0.04 eV), and four by over 10%. On the same structures and one k-point, VASP differed from our DFT code by a mean 0.7% in both 173 reaction energies (0.01 eV) and 100 removal energies (0.03 eV). Lower structures can still have been missed. A rebuilt layer's shift of levels depends on the structure that its search ended in, which all the methods share. In 76 such layers a second search moved it by a mean 22% (0.24 eV) in r²SCAN+rVV10, and by up to 2 eV, with a change of sign. It moved 78 plain overlayers' shifts by a mean 4%, and seven of those by 0.05 to 0.5 eV.", "lowest_structure_in_r²SCAN+rVV10": "Back bonds broken in the cell, besides those of the atoms that were exchanged: 2 (2 of them to the starting surface's bridging OH, NHₓ or F). Added atoms that lie beneath a neighbour: 5. Atoms other than H, N, O, S and halogens that lie over 1.2 Å from the starting places that they best match: 2 Al (up to 4.3 Å; 1 lifted by over 1.5 Å, and at most 2.7). New bonds among the surface's own atoms: 3 Al–F.", "reaction_energies_eV (negative is downhill)": [{"reaction": "N(surface) + 3 HF(g) → 3 F(surface) + NH₃(g)", "mean_from_the_starting_surface": {"r²SCAN+rVV10": -4.71, "RPBE": -3.36, "rev-vdW-DF2": -4.07, "HSE06": -4.06}, "methods_on_its_sign": "they agree", "mean_from_3_to_4_in_the_cell": {"r²SCAN+rVV10": -4.35, "RPBE": -2.83, "rev-vdW-DF2": -3.61, "HSE06": -3.79}}, {"reaction": "N(surface) + 3/2 F₂(g) → 3 F(surface) + 1/2 N₂(g)", "mean_from_the_starting_surface": {"r²SCAN+rVV10": -12.15, "RPBE": -10.65, "rev-vdW-DF2": -11.36, "HSE06": -11.68}, "methods_on_its_sign": "they agree"}], "taking_off_an_atom": {"about": "The energy to take one atom of the surface into the gas, alone or with ligands from within 5 Å. PET-MAD-S ranked up to 12 unlike atoms that have enough within that reach, mostly with only their own and the nearest others, and DFT relaxed what the easiest of those left behind. That had no further search, so each value is an upper bound on its reaction's energy in this cell. A lone atom was taken from a modified site. Bonds and moves are net changes, since a like atom can drop into the hole. Only these products were tried.", "from_this_surface": [{"leaves_as": "AlF₃(g)", "its_unpaired_electrons_in_r²SCAN+rVV10": 0, "energy_eV": {"r²SCAN+rVV10": 3.4, "RPBE": 1.45, "rev-vdW-DF2": 2.65, "HSE06": 2.67}, "methods_on_the_sign": "they agree", "bonds_cut": {"Al–F": 4}, "its_ligands": "It had 3 of its 3 ligands already.", "atoms_tried": 12, "largest_move_of_the_rest_Å": 1.26}]}, "the_modified_layer": {"about": "All in r²SCAN+rVV10, as means over each group. For the surface's own atoms, two numbers are the values before and after the modification. Bonds are judged by distance. A back bond joins two of the starting surface's atoms, other than H and terminal groups, and counts as broken once it's 25% longer or another atom has gone into it. ICOHP (more negative for a stronger covalent bond, and not a bond energy) and the bond order ICOBI come from our DFT code's own, still provisional projection, and compare only between bonds of the same elements. Bader's charges are left out where their basins are in doubt. Löwdin's depend on the projection, and show only trends. The starting surface already has atoms like the added ones, so which count as added, here and in the structure, goes only by matching their places, and differs from the net change. That also counts any contact that has only slipped across our limit for a bond, with hardly a move.", "added_atoms": [{"atoms": "6 F, bonded to 2 Al", "height_over_those_Å": 1.05, "Bader_charge_e": -0.9, "Löwdin_charge_e": -0.46, "F–Al": {"length_Å": 1.852, "range_Å": [1.78, 2.0], "ICOHP_eV": -4.79, "ICOBI": 0.36}}, {"atoms": "4 F, bonded to 2 Al, with at least one of those over 0.6 Å above it", "height_over_those_Å": 0.32, "Bader_charge_e": -0.92, "Löwdin_charge_e": -0.45, "F–Al": {"length_Å": 1.848, "range_Å": [1.75, 2.03], "ICOHP_eV": -4.96, "ICOBI": 0.37}}, {"atoms": "1 F, bonded to 3 Al, with at least one of those over 0.6 Å above it", "height_over_those_Å": -0.19, "Bader_charge_e": -0.94, "Löwdin_charge_e": -0.44, "F–Al": {"length_Å": 2.038, "range_Å": [1.76, 2.2], "ICOHP_eV": -3.46, "ICOBI": 0.26}}, {"atoms": "1 F, bonded to 1 Al", "height_over_those_Å": 1.54, "Bader_charge_e": -0.86, "Löwdin_charge_e": -0.54, "F–Al": {"length_Å": 1.636, "ICOHP_eV": -7.76, "ICOBI": 0.67}}], "net_change_in_the_count_of_F_atoms, by_their_bonds_to_atoms_other_than_H": {"F with 1": -2, "F with 2": 13, "F with 3": 1}, "lowest_and_highest_added_atom_over_the_starting_top_Å": [-2.62, 2.49], "mean_distance_to_the_nearest_like_added_atom_Å": {"F": 2.62}, "the_surface's_atoms": [{"atoms": "6 Al, bonded to 1 F of the added atoms", "rise_Å": 0.01, "Bader_charge_e": [2.51, 2.54], "change_of_Löwdin_charge_e": 0.08, "back_bonds_an_atom": {"before": 4.0, "kept": 3.0, "broken": 0.2, "lost_in_the_exchange": 0.8, "new": {"F": 0.2}}, "kept_back_bonds": {"to": "F, N", "length_Å": [1.887, 1.875], "ICOHP_eV": [-5.6, -5.78], "ICOBI": [0.594, 0.607]}}, {"atoms": "6 Al, bonded to 2 F of the added atoms", "rise_Å": 0.5, "Bader_charge_e": [2.53, 2.59], "change_of_Löwdin_charge_e": 0.1, "back_bonds_an_atom": {"before": 4.2, "kept": 2.8, "broken": 0.2, "lost_in_the_exchange": 1.2, "new": {"F": 0.2}}, "kept_back_bonds": {"to": "F, N", "length_Å": [1.928, 1.911], "ICOHP_eV": [-5.0, -5.09], "ICOBI": [0.506, 0.488]}}, {"atoms": "1 Al, bonded to 3 F of the added atoms", "rise_Å": 0.17, "Bader_charge_e": [2.52, 2.59], "change_of_Löwdin_charge_e": 0.13, "back_bonds_an_atom": {"before": 3.0, "kept": 2.0, "lost_in_the_exchange": 1.0}, "kept_back_bonds": {"to": "N", "length_Å": [1.923, 1.928], "ICOHP_eV": [-5.41, -5.27], "ICOBI": [0.599, 0.539]}}, {"atoms": "1 lifted Al, bonded to 3 F of the added atoms", "rise_Å": 2.74, "Bader_charge_e": [2.53, 2.64], "change_of_Löwdin_charge_e": 0.37, "back_bonds_an_atom": {"before": 4.0, "kept": 1.0, "lost_in_the_exchange": 3.0, "new": {"F": 1.0}}, "kept_back_bonds": {"to": "F", "length_Å": [1.834, 1.838], "ICOHP_eV": [-5.19, -4.45], "ICOBI": [0.403, 0.333]}}], "broken_back_bonds_in_the_cell": 2}, "levels_eV": {"about": "The edges are the highest filled and lowest empty levels on the mesh, from the vacuum over the top face. The whole slab's are often states of its untreated back, so the upper half's take only levels with a third or more of their weight above about the starting slab's middle, and can jump by 1 eV or more as a level crosses that share. They are a thin slab's, which may be surface states, and aren't the bulk's ionisation energy or electron affinity.", "edges": {"r²SCAN+rVV10": {"before": {"whole_slab": [-8.36, -4.85], "upper_half": [-8.36, -3.7]}, "after": {"whole_slab": [-8.38, -5.25], "upper_half": [-8.38, -3.4]}}, "HSE06": {"before": {"whole_slab": [-9.02, -5.02], "upper_half": [-9.02, -3.43]}, "after": {"whole_slab": [-9.1, -5.46], "upper_half": [-9.1, "none near the gap"]}}}, "rise_of_the_vacuum_level_over_the_held_atoms'_potential": {"r²SCAN+rVV10": 0.4, "RPBE": 0.35, "rev-vdW-DF2": 0.35, "HSE06": 0.44}}, "other_structures": {"others_that_r²SCAN+rVV10_relaxed_to_within_0.01_to_0.2_eV_a_cell": 1}, "structure": {"about": "Relaxed in r²SCAN+rVV10, in Cartesian Å, and without its 57 deepest atoms.", "cell": [[10.752, 0.0, 0.0], [-5.376, 9.311, 0.0], [0.0, 0.0, 30.0]], "added": ["F 0.18 3.13 15.29", "F 9.21 1.60 14.10", "F 4.38 8.60 13.01", "F -0.98 4.01 12.79", "F 5.36 2.73 12.53", "F 7.40 4.72 12.51", "F 2.53 6.97 12.48", "F -0.66 9.21 12.21", "F 1.13 1.81 10.27", "F -1.58 3.39 10.25", "F -4.32 7.62 10.20", "F -1.79 9.28 10.18"], "others": ["Al -0.19 2.74 13.75", "F 1.33 3.29 13.00", "F 7.30 0.17 12.75", "Al 9.00 0.80 12.45", "F -0.23 6.32 12.42", "F 3.34 4.47 12.34", "F -0.17 1.60 12.30", "F -2.69 7.49 12.26", "F 2.88 1.64 12.20", "F 5.52 6.62 12.17", "F 8.10 2.35 12.11", "Al 4.06 7.55 11.56", "Al 6.71 3.17 11.45", "Al -1.03 7.60 11.38", "Al 2.08 3.15 11.38", "Al 7.15 6.11 11.34", "Al 4.43 1.59 11.32", "Al -0.76 4.85 11.24", "Al 1.77 6.25 11.03", "Al 1.57 9.26 11.00", "Al 4.34 4.66 10.88", "N 3.45 9.18 10.68", "N 0.97 4.61 10.57", "N 6.16 1.54 10.46", "N 0.72 7.72 10.44", "N -1.86 6.12 10.44", "N 6.16 4.66 10.44", "N 3.53 6.22 10.34", "N 3.63 3.03 10.32", "Al 3.58 9.30 8.77", "Al 0.92 4.64 8.64", "Al 6.26 1.56 8.61", "Al -1.81 6.18 8.60", "Al 6.26 4.65 8.59", "Al 0.85 7.75 8.58", "Al 0.92 1.59 8.55", "Al 3.58 6.23 8.52", "Al 3.59 3.08 8.52", "Al -1.77 3.13 8.49", "Al 6.28 7.74 8.46", "Al -1.79 9.31 8.42", "N -0.89 1.54 8.03", "N 1.80 9.30 7.99", "N 7.19 3.10 7.97", "N 4.49 7.80 7.96", "N 1.78 0.01 7.96", "N 1.77 6.21 7.95", "N -0.86 4.66 7.95", "N -0.93 7.74 7.93", "N 7.16 6.19 7.93", "N 1.79 3.11 7.93", "N 4.48 4.66 7.92", "N 4.48 1.53 7.91"]}, "beyond_DFT": {"method": "The RPA is exact exchange and the random-phase approximation's correlation on PBEsol's orbitals, in our DFT code, as single points without spin on the r²SCAN+rVV10 structures, and rSE adds renormalised single excitations. The slabs have one shifted k-point, or 2×2 where that needed a large correction, and 10 Å or more of vacuum, and the response a cutoff of 200 eV, with our DFT code's own corrections for the mesh and that cutoff. A 2×2 mesh moved three such energies by at most 2%, and six with large corrections by 1 to 22% (about 0.02 eV at most). 400 eV moved three on Si(100) by about 1%. These values haven't been checked against measurements.", "k_mesh": "1×1", "reaction": "N(surface) + 3 HF(g) → 3 F(surface) + NH₃(g)", "mean_from_the_starting_surface_eV": {"RPA": -4.26, "RPA+rSE": -4.53}}, "run_times": ["r²SCAN+rVV10 relaxation of the starting surface in our DFT code, with other functionals' single points (114 atoms): 636 s on 16 vCPUs (Intel Xeon).", "r²SCAN+rVV10 relaxations of a gas in our DFT code, with other functionals' single points, 5 runs (2 to 4 atoms): 56 to 1,851 s each on 8 vCPUs (AMD EPYC).", "relaxations with the treatment undone, on the learned potential PET-MAD-S (1.6): 250 s on 16 vCPUs (AMD EPYC 9755).", "HSE06 single points in our DFT code, from r²SCAN+rVV10's states, 2 runs (114 to 122 atoms): 40 to 48 s each on one H100.", "basin hopping on the learned potentials PET-MAD-XS and PET-MAD-S (1.6), 3 runs (122 atoms): 2,401 to 3,011 s each on 16 vCPUs (AMD EPYC, Intel Xeon).", "random changes to structures, with no calculation: 9 s on 4 vCPUs (AMD EPYC).", "relaxations with a learned potential, and not DFT, 3 runs (122 atoms): 2 to 13 s each on one shared H100.", "r²SCAN+rVV10 relaxations of a coverage's candidates in our DFT code, with other functionals' single points (122 atoms): 985 s on 16 vCPUs (AMD EPYC).", "r²SCAN+rVV10 relaxations of the surfaces that products leave behind, in our DFT code, with other functionals' single points (118 atoms): 370 s on 16 vCPUs (AMD EPYC).", "the RPA on PBEsol's orbitals, in our DFT code, 2 runs (114 to 122 atoms): 42 to 45 s each on one H100.", "the RPA on PBEsol's orbitals, in our DFT code, 2 runs (2 to 4 atoms): 10 to 11 s each on one H200."]}